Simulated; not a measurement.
{"formula": "Fe", "space_group": "Im-3m", "property": "magnetic ground state among collinear orders", "method": {"name": "r²SCAN", "program": "dft", "known_error": "On metals of V to Ni other than oxides and halides in our tests, it told rightly whether a magnet has a net moment or is an antiferromagnet in 82 of 96, made strong magnets' net moments 14% too large on average, and gave moments to 13 of 22 that have no magnetic order. Its competing phases and elements may have used any of our builds. Put on one zero, their energies agreed within 0.13 meV per atom in nine of ten, but about one magnetic run in fifty ended in another state."}, "notes": ["The moments are spins alone, and a site's is that within a sphere whose radius is about 0.4 of its atom's shortest bond.", "Moments that are too large can reverse the polarisation's sign, as they do in iron.", "In our tests r²SCAN made most magnetic metals' net moments too large, a few by over half. A weak moment can be several times too large, and even a large one may not be real."], "caution": "Some of these results are doubtful; see the notes after them.", "values": {"magnetic_order": "ferromagnetic", "kind_of_order_is_decided_in_this_method": true, "net_moment_μB_per_formula_unit": 2.65, "magnetisation_T": 2.62, "site_moments_μB": {"Fe": 2.81}, "spin_polarisation_at_fermi_level_percent": -66, "list_of_orders": [{"order": "parallel spins", "energy_meV_per_magnetic_atom": 0}, {"order": "spins opposed in 1/4 of the Fe–Fe pairs at 2.48 Å", "energy_meV_per_magnetic_atom": 157}, {"order": "spins opposed in 1/3 of the Fe–Fe pairs at 2.48 Å", "energy_meV_per_magnetic_atom": 223}, {"order": "spins opposed in half of the Fe–Fe pairs at 2.48 Å", "energy_meV_per_magnetic_atom": 365}, {"order": "spins opposed in all of the Fe–Fe pairs at 2.48 Å", "energy_meV_per_magnetic_atom": 726}]}, "measured": ["The measured magnetic order is ferromagnetic (quoted by Kang et al., arXiv:2404.03545, 2024).", "The measured net moment is 2.22 μB per formula unit, at 4.2 K, by vibrating-sample magnetometry, on a polycrystal (Behrendt and Hegland, NASA Technical Memorandum X-2542, 1972).", "The measured ordered moment of its Fe atoms is 2.2 μB, by neutron scattering (quoted by Acharya, arXiv:1903.08221, 2019).", "A real order can be non-collinear, or repeat over a longer distance than any of the few arrangements that are calculated.", "A measured moment includes the orbital part, which a calculation without spin–orbit coupling leaves out.", "An ordered moment that is measured by neutrons includes the orbital part, and in an antiferromagnet is lowered by zero-point fluctuations of the spins, while a calculated one is the spin within a sphere.", "Measured: ordered moment 2.2 μB (for Fe, polarized neutron diffraction).", "Measured: ordered moment 2.18 μB (for Fe, net of 3d and 4s parts, neutron diffraction).", "Measured: ordered moment 2.22 μB (bcc, for Fe, polarised neutron diffraction).", "Measured: saturation magnetisation 2.16 T (bcc, 293 K).", "Measured: saturation magnetisation 2.15 T (α, 298 K).", "Measured: saturation magnetisation 2.14 T (290 K).", "Measured: saturation moment per atom 2.2 μB (bulk).", "Measured: saturation moment per atom 2.2 μB (bcc, 0 K)."], "structure": {"cell": {"a": 2.867}, "sites": [["Fe", "2a", 0, 0, 0]], "relaxed_in": "r²SCAN", "starting_structure": "a calculated one from the Alexandria database"}, "ground_state": {"method": "r²SCAN", "program": "dft", "energy_above_hull_meV_per_atom": 0}, "notes_on_the_results": {"notes": ["By their coarse meshes of k-points, the list's energies can be several meV off.", "The polarisation is averaged over about 0.1 eV, and is negative since it favours the minority spin.", "The crystal's relaxation moved far from the starting structure.", "The crystal's relaxation began in space group Fmm2 with 3 atoms in the primitive cell, and ended within 0.03 Å of the higher symmetry of space group Im-3m.", "This is the lowest state found from 11 collinear starts. The list's distances and energies, per Fe, are from rougher runs with fewer k-points, on the structure relaxed from parallel spins. One opposed order ends in a cell of another shape, which differs from this one by a strain of up to 19%, and lies 325 meV per Fe above this state. That isn't a coupling of the spins. An order that turns over less often, as with two layers up and two down, or unevenly, as with one spin in four, lies closer to parallel spins, at +141 meV per Fe with the full k-points, but isn't counted as the best other state. At least one more order whose period is longer than the shortest in its direction lies closer too, and isn't counted either. The list leaves out the state without moments, which lies at +1249."]}}